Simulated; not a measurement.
{"formula": "SrGeO3", "space_group": "P2_1/c", "property": "spin–orbit splittings at the band edges", "method": {"name": "r²SCAN with spin–orbit coupling", "program": "dft", "known_error": "In our tests on 11 semiconductors with no atom heavier than tellurium, r²SCAN's split-off energies were typically 5% under the measured ones (in Carrier and Wei, arXiv:cond-mat/0403409), while its gaps are usually too narrow, and its spin splittings have had only one test against measurement (Sakano et al., arXiv:1205.3005)."}, "notes": ["The bands, and so the gap, were made self-consistent with spin–orbit coupling, with no atom moved.", "The crystal has an inversion, which with time reversal keeps every level twofold, so no band's spins are split.", "The remaining notes are on the crystal's structure and ground state.", "The gap in r²SCAN is typically 20 to 30% too narrow, by our tests."], "caution": "The crystal's structure or ground state is in some doubt; see the notes after the results.", "structure": {"cell": {"a": 5.76, "b": 7.139, "c": 8.51, "beta": 122.1}, "sites": [["Sr", "4e", 0.1203, 0.0724, 0.3681], ["Ge", "4e", 0.3776, 0.581, 0.5852], ["O", "4e", 0.1057, 0.7317, 0.4599], ["O", "4e", 0.3066, 0.1094, 0.917], ["O", "4e", 0.4721, 0.5191, 0.805]], "relaxed_in": "r²SCAN", "starting_structure": "a calculated one from the Open Quantum Materials Database"}, "values": {"r²SCAN_gap_without_the_coupling_eV": 4.09, "r²SCAN_gap_with_the_coupling_eV": 4.09, "valence_top_at": "Γ", "conduction_bottom_at": "Γ", "valence_spin_splitting_meV": 0, "valence_spin_splitting_coefficient_α_eV_Å": 0, "conduction_spin_splitting_meV": 0, "conduction_spin_splitting_coefficient_α_eV_Å": 0}, "measured": ["Measured on SrGeO3 (cubic perovskite, Pm-3m): band gap 2.7 eV."], "ground_state": {"method": "r²SCAN", "program": "dft", "energy_above_hull_meV_per_atom": 91, "magnetic_order": "none"}, "notes_on_the_results": {"notes": ["Without the coupling, neither edge is a threefold level that lies clear of the other bands, so no split-off energy is given.", "The remaining notes are on the crystal's structure and ground state.", "The crystal lies 91 meV per atom above another structure of this formula, a measured one (COD 1530475) in space group P-1."]}, "run_times": {"this_property": ["r²SCAN+SOC single point with band energies (20 atoms, 36 k-points, with a search for the band edges over many further k-points): 10 s on 16 vCPUs (AMD EPYC)."]}}